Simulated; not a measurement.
{"material": "amorphous SiO₂/largely crystalline HfO₂ with an oxide layer of 75% Zr and 25% Sc", "family": "dipole layers between amorphous silica and largely crystalline hafnia", "design": {"dopant": "Zr", "codopant": "Sc", "share": 25}, "added_cations_1e14_per_cm2": {"Sc": 1.81, "Zr": 5.44}, "method": "Learned potentials made this structure. NEP89 quenched the two films, and PET-MAD relaxed them, and then, with every mass set to 25 u, melted the middle of the stack at 5000 K, held it at 3200 K for 4.5 ps, cooled it to 1400 K in 9 ps and then to 100 K, and relaxed it. r²SCAN at 500 eV (PAW, Γ point, dipole correction) then relaxed it for up to 12 steps, towards 0.12 eV/Å. Atoms tagged 0 stayed where the potentials put them, and those tagged 2 moved as one body. The undoped stacks' and crystalline oxides' values were calculated beforehand in the DFT code, with the same PAW files. A threshold shift is the vacuum step of a blank, which is the same stack with a layer of HfO₂, less this stack's.", "check_against_measurements": "This method missed its check: for six elements, differences between mean shifts were 0.32 V off, where 0.25 was allowed and predicting no change gives 0.44. That supports a large change's direction, and not its size. The other quantities are unchecked. Measured with Sc alone, in other stacks: −0.05 V for a whole film of its oxide, with fixed charge taken out (Adachi et al., ECS Transactions 11(4), 157, 2007). No measured shift was compared for Zr.", "limits": "There is no silicon channel, gate metal or fixed charge, and the layer was put at the interface by hand. The potentials have no explicit long-range electrostatics. PET-MAD's energies favour large dipoles more than r²SCAN's do, so it probably exaggerates differences between layers. The slab's free faces can set its gap. The melt's height is fixed by an assumed volume for each oxide, which the added thickness mostly repeats.", "note": "This is one small glass. Its step scatters from glass to glass by 0.6 to 1.2 V, depending on the layer, so only the mean of many is a prediction. A state's shares are as the DFT code divides it among the atoms, and another division would give other shares.", "zero_of_the_shifts": "The blank only adds HfO₂ to HfO₂, which should shift nothing, yet its vacuum step lies 0.26 ± 0.05 V from that of the stack with no layer, for an unknown cause. So the zero of these shifts is unsure by about that much, and those from the blank were mostly more negative than the measured ones. This layer's mean shift is negative from the blank and positive from the stack with no layer, so the calculation doesn't show which way it moves a threshold.", "threshold_shift_of_all_cells_V": {"mean": -0.095, "standard_error": 0.066, "cells": 127, "mean_from_the_stack_with_no_layer": 0.167}, "r2SCAN": {"vacuum_step_hafnia_less_silica_eV": -1.267, "slab_gap_eV": 3.921, "highest_filled_state_shares": {"O": 0.94, "Si": 0.0, "Hf": 0.04, "Zr": 0.02, "Sc": 0.0}, "lowest_empty_state_shares": {"O": 0.38, "Si": 0.05, "Hf": 0.02, "Zr": 0.36, "Sc": 0.19}, "threshold_shift_V": -0.359, "largest_force_left_eV_per_angstrom": 0.901, "dopants": {"Sc": {"effective_coordination_number": 4.95, "oxygen_bond_angstrom": 2.05, "share_of_its_oxygens_on_Si": 0.4, "share_of_its_oxygens_on_Hf": 0.4}, "Zr": {"effective_coordination_number": 5.3, "oxygen_bond_angstrom": 2.076, "share_of_its_oxygens_on_Si": 0.28, "share_of_its_oxygens_on_Hf": 0.66}}, "Si_O_Si_bridges": 42, "oxygens_on_one_Si": 12, "O_O_bonds": 0}, "structure_from_the_learned_potentials": {"cell_angstrom": [10.5, 10.5, 29.0], "elements": "O Si O O O O O O O O O O O Si Si Si O O Si Si O O O O Si Si O Si Si O Si O Si O O O O Si O Si Si O O O Si O O O O O Si O O O O O O O Si O Si O Si O O Si Si Si Si O O O O Hf O O O Hf O O O Hf O O Hf O O Hf Hf O O Hf O O O O Hf O O O O Hf Hf O Hf O Hf Hf O Hf O O O Hf O O Hf O O Hf O O O Hf Hf O Hf O O O O Hf Hf O O Hf O O O O O Hf O O Zr O O Zr Zr Zr O O O O O O O O O Sc O Sc O Zr O Zr O", "tags": "10011000111011110011001000001110011011000111110101101001111000011100110012112122211122112221111112212122222121121222112122112111221221122111222111111111111111111111111", "positions_angstrom": [[7.19, 7.803, 12.431], [8.002, 7.991, 6.082], [7.133, 3.147, 7.453], [8.098, 6.389, 9.434], [1.422, 6.689, 10.69], [8.863, 3.274, 5.545], [6.727, 7.056, 5.695], [1.797, 2.548, 8.532], [1.395, 6.982, 13.548], [0.956, 0.22, 15.227], [3.93, 4.474, 13.304], [3.029, 1.208, 6.618], [4.804, 0.915, 13.048], [8.267, 2.215, 12.93], [10.388, 4.243, 11.906], [3.888, 5.07, 14.803], [7.755, 9.486, 5.42], [6.931, 1.698, 5.196], [2.934, 4.076, 12.072], [4.356, 8.185, 14.166], [6.109, 5.636, 7.828], [7.339, 0.576, 7.556], [10.424, 3.47, 10.447], [2.779, 5.827, 8.433], [5.842, 5.8, 6.241], [6.678, 1.872, 8.323], [9.803, 2.257, 8.001], [6.895, 0.259, 5.997], [4.189, 9.367, 9.79], [4.843, 4.352, 15.9], [0.684, 6.958, 12.094], [10.271, 7.116, 8.213], [10.006, 3.238, 6.682], [3.009, 8.96, 14.726], [5.016, 2.334, 10.805], [5.298, 10.439, 6.0], [5.726, 6.626, 10.46], [6.478, 2.933, 10.736], [10.113, 4.796, 7.128], [2.876, 5.554, 6.834], [8.895, 7.682, 8.871], [6.535, 4.304, 9.956], [9.457, 3.412, 13.033], [5.649, 9.144, 10.513], [5.86, 7.861, 11.544], [3.556, 0.1, 10.705], [8.03, 8.326, 7.666], [3.357, 5.077, 10.841], [1.516, 6.285, 6.249], [4.547, 6.648, 14.888], [4.071, 1.345, 11.669], [4.183, 9.732, 8.165], [7.288, 1.873, 9.804], [0.881, 2.665, 6.033], [4.234, 6.1, 6.11], [9.035, 8.854, 9.94], [2.417, 5.026, 15.377], [4.535, 7.879, 12.572], [2.836, 6.388, 9.955], [3.01, 3.944, 6.64], [10.464, 6.344, 6.789], [6.355, 4.455, 5.425], [4.367, 0.51, 7.203], [9.933, 5.841, 11.986], [0.342, 0.889, 10.035], [6.598, 5.789, 9.379], [2.219, 2.569, 6.952], [7.271, 3.165, 5.84], [0.345, 2.325, 9.287], [3.442, 7.914, 9.888], [9.401, 7.14, 5.783], [5.075, 1.674, 8.106], [7.646, 4.761, 19.693], [9.186, 10.036, 23.376], [7.398, 7.231, 20.224], [6.179, 6.836, 17.879], [5.686, 8.573, 21.983], [9.226, 0.658, 19.601], [2.186, 0.796, 21.796], [2.187, 3.321, 21.985], [7.436, 0.83, 23.752], [5.799, 6.015, 19.656], [2.16, 1.704, 17.786], [9.792, 5.961, 14.845], [7.435, 7.454, 22.273], [3.934, 6.081, 23.744], [7.603, 4.284, 16.875], [0.588, 3.198, 18.386], [2.186, 10.038, 23.378], [3.937, 8.889, 23.804], [9.184, 0.79, 21.793], [5.664, 0.274, 19.599], [7.435, 1.886, 20.195], [9.687, 2.266, 15.56], [0.398, 9.934, 19.781], [2.217, 9.617, 17.963], [5.783, 0.61, 14.837], [3.936, 0.83, 23.748], [2.186, 8.571, 21.985], [3.904, 9.965, 20.111], [5.687, 6.047, 21.791], [2.052, 5.869, 19.64], [3.936, 2.206, 22.277], [9.186, 3.316, 21.988], [5.686, 4.79, 23.373], [7.433, 3.64, 23.803], [3.934, 7.457, 22.274], [4.01, 2.836, 18.062], [7.435, 8.888, 23.799], [6.367, 5.771, 16.143], [0.67, 8.158, 16.118], [0.437, 3.637, 23.803], [7.622, 9.942, 19.415], [5.687, 10.039, 23.376], [9.188, 8.568, 21.985], [0.433, 6.078, 23.753], [9.124, 6.153, 19.714], [3.901, 6.678, 20.019], [9.189, 6.04, 21.792], [2.266, 0.436, 19.675], [2.18, 6.045, 21.794], [3.936, 3.64, 23.802], [5.792, 1.776, 18.134], [9.24, 0.339, 15.662], [0.435, 7.451, 22.278], [9.554, 10.093, 17.547], [7.253, 3.147, 18.604], [0.462, 7.256, 20.133], [0.436, 8.887, 23.804], [7.435, 6.081, 23.744], [7.142, 3.058, 12.163], [2.186, 4.789, 23.376], [7.435, 2.203, 22.278], [0.572, 1.971, 20.075], [3.844, 2.004, 19.893], [0.436, 2.202, 22.277], [5.686, 3.323, 21.982], [9.318, 9.244, 14.363], [5.342, 4.251, 18.72], [9.116, 7.441, 18.163], [5.688, 0.797, 21.796], [9.186, 4.788, 23.376], [0.434, 0.828, 23.748], [1.582, 6.729, 17.913], [7.274, 8.793, 17.582], [7.297, 10.444, 16.181], [7.35, 7.572, 15.809], [0.938, 6.146, 15.98], [9.01, 4.128, 15.382], [0.402, 8.505, 18.242], [7.549, 1.697, 14.288], [0.282, 8.596, 12.092], [5.518, 9.185, 14.646], [9.163, 2.306, 18.321], [0.174, 4.73, 19.609], [1.388, 4.348, 12.49], [8.871, 0.931, 12.19], [5.538, 9.49, 18.058], [2.503, 4.166, 18.604], [8.235, 7.259, 14.091], [4.241, 1.194, 15.993], [0.819, 8.866, 14.263], [10.491, 4.494, 16.854], [2.603, 0.008, 16.252], [2.869, 2.447, 11.893], [9.848, 10.111, 11.12], [7.409, 5.305, 14.495]]}, "structure_after_r2SCAN": {"cell_angstrom": [10.5, 10.5, 29.0], "elements": "O Si O O O O O O O O O O O Si Si Si O O Si Si O O O O Si Si O Si Si O Si O Si O O O O Si O Si Si O O O Si O O O O O Si O O O O O O O Si O Si O Si O O Si Si Si Si O O O O Hf O O O Hf O O O Hf O O Hf O O Hf Hf O O Hf O O O O Hf O O O O Hf Hf O Hf O Hf Hf O Hf O O O Hf O O Hf O O Hf O O O Hf Hf O Hf O O O O Hf Hf O O Hf O O O O O Hf O O Zr O O Zr Zr Zr O O O O O O O O O Sc O Sc O Zr O Zr O", "tags": "10011000111011110011001000001110011011000111110101101001111000011100110012112122211122112221111112212122222121121222112122112111221221122111222111111111111111111111111", "positions_angstrom": [[7.343, 7.924, 12.167], [8.002, 7.991, 6.082], [7.133, 3.147, 7.453], [8.13, 6.359, 9.416], [1.45, 6.521, 10.598], [8.863, 3.274, 5.545], [6.727, 7.056, 5.695], [1.797, 2.548, 8.532], [1.43, 6.919, 13.415], [1.28, 0.269, 14.957], [3.977, 4.428, 13.21], [3.029, 1.208, 6.618], [5.016, 0.869, 12.901], [8.193, 2.316, 12.758], [10.423, 4.252, 11.737], [3.89, 5.046, 14.688], [7.755, 9.486, 5.42], [6.931, 1.698, 5.196], [2.967, 4.015, 12.005], [4.482, 8.156, 14.045], [6.109, 5.636, 7.828], [7.339, 0.576, 7.556], [10.45, 3.542, 10.288], [2.779, 5.827, 8.433], [5.842, 5.8, 6.241], [6.678, 1.872, 8.323], [9.803, 2.257, 8.001], [6.895, 0.259, 5.997], [4.168, 9.365, 9.769], [4.848, 4.321, 15.775], [0.719, 6.905, 11.951], [10.271, 7.116, 8.213], [10.006, 3.238, 6.682], [3.096, 8.886, 14.493], [4.93, 2.372, 10.718], [5.298, 10.439, 6.0], [5.74, 6.696, 10.352], [6.389, 2.983, 10.713], [10.113, 4.796, 7.128], [2.876, 5.554, 6.834], [8.895, 7.682, 8.871], [6.496, 4.352, 9.962], [9.472, 3.389, 12.788], [5.672, 9.22, 10.399], [5.952, 7.944, 11.388], [3.536, 0.069, 10.718], [8.03, 8.326, 7.666], [3.441, 5.023, 10.795], [1.516, 6.285, 6.249], [4.612, 6.604, 14.732], [4.113, 1.319, 11.628], [4.183, 9.732, 8.165], [7.235, 1.941, 9.805], [0.881, 2.665, 6.033], [4.234, 6.1, 6.11], [9.025, 8.836, 9.971], [2.408, 5.021, 15.208], [4.698, 7.89, 12.471], [2.902, 6.345, 9.94], [3.01, 3.944, 6.64], [10.464, 6.344, 6.789], [6.355, 4.455, 5.425], [4.367, 0.51, 7.203], [9.916, 5.843, 11.842], [0.241, 0.924, 10.155], [6.624, 5.802, 9.344], [2.219, 2.569, 6.952], [7.271, 3.165, 5.84], [0.338, 2.276, 9.277], [3.438, 7.907, 9.921], [9.401, 7.14, 5.783], [5.075, 1.674, 8.106], [7.822, 4.819, 19.296], [9.36, 10.043, 22.914], [7.571, 7.272, 19.762], [6.271, 6.915, 17.445], [5.859, 8.58, 21.521], [9.405, 0.681, 19.135], [2.359, 0.803, 21.334], [2.36, 3.328, 21.522], [7.61, 0.837, 23.29], [5.957, 6.065, 19.238], [2.38, 1.723, 17.378], [9.802, 5.752, 14.427], [7.608, 7.461, 21.81], [4.108, 6.088, 23.282], [7.681, 4.288, 16.515], [0.754, 3.242, 17.917], [2.36, 10.045, 22.915], [4.111, 8.896, 23.342], [9.358, 0.797, 21.331], [5.846, 0.328, 19.114], [7.588, 1.862, 19.762], [10.198, 2.355, 15.399], [0.578, 9.955, 19.416], [2.381, 9.602, 17.579], [6.022, 0.606, 14.676], [4.11, 0.837, 23.285], [2.36, 8.578, 21.523], [4.108, 9.98, 19.62], [5.86, 6.054, 21.329], [2.212, 5.931, 19.142], [4.109, 2.212, 21.815], [9.359, 3.323, 21.526], [5.86, 4.797, 22.911], [7.606, 3.647, 23.34], [4.108, 7.464, 21.812], [4.201, 2.908, 17.586], [7.608, 8.895, 23.337], [6.462, 5.749, 15.803], [0.448, 8.24, 15.618], [0.611, 3.644, 23.34], [7.797, 9.969, 18.869], [5.86, 10.046, 22.914], [9.361, 8.574, 21.522], [0.607, 6.085, 23.29], [9.306, 6.184, 19.257], [4.06, 6.728, 19.569], [9.363, 6.047, 21.33], [2.456, 0.462, 19.248], [2.354, 6.052, 21.332], [4.11, 3.647, 23.34], [6.004, 1.849, 17.671], [9.624, 0.489, 15.29], [0.609, 7.458, 21.816], [9.89, 10.271, 17.186], [7.41, 3.193, 18.261], [0.623, 7.29, 19.67], [0.61, 8.894, 23.342], [7.609, 6.088, 23.282], [6.972, 3.152, 12.174], [2.359, 4.796, 22.914], [7.608, 2.21, 21.816], [0.74, 2.006, 19.594], [4.058, 2.019, 19.45], [0.61, 2.209, 21.814], [5.859, 3.33, 21.52], [9.779, 9.994, 13.52], [5.505, 4.287, 18.39], [9.251, 7.515, 17.732], [5.862, 0.804, 21.333], [9.36, 4.795, 22.914], [0.607, 0.835, 23.286], [1.72, 6.839, 17.417], [7.394, 8.77, 17.093], [7.683, 10.328, 15.681], [7.564, 7.425, 15.326], [0.902, 6.233, 15.553], [9.107, 3.986, 15.1], [0.536, 8.584, 17.838], [7.813, 1.964, 14.28], [0.395, 8.503, 11.885], [5.564, 9.188, 14.624], [9.296, 2.385, 17.919], [0.377, 4.766, 19.181], [1.406, 4.327, 12.362], [8.453, 1.011, 11.905], [5.696, 9.646, 17.475], [2.667, 4.218, 18.134], [8.254, 6.805, 13.57], [4.472, 1.343, 15.68], [1.062, 8.977, 13.879], [10.474, 4.655, 16.576], [2.906, 0.052, 15.953], [2.895, 2.37, 11.967], [9.697, 10.103, 11.287], [7.334, 5.132, 14.077]]}, "run_times": ["melt and quench of 2 cells with the learned potential PET-MAD, 64 runs (167 atoms): 2,352 to 5,204 s each on 4 vCPUs (AMD EPYC, Intel Xeon).", "r²SCAN relaxation, 128 runs (167 atoms): 99 to 1,208 s each on 16 vCPUs (AMD EPYC, Intel Xeon).", "HSE06 single point, 4 runs (167 atoms): 460 to 646 s each on 16 vCPUs (AMD EPYC)."]}